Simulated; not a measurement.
{"formula": "Ac2AgSbO6", "space_group": "C2/m", "property": "relaxed structure and formation energy", "method": {"name": "r²SCAN", "program": "dft", "known_error": "On oxides and halides in our tests, it missed measured formation enthalpies by 0.07 eV per atom and volumes by 1% on average."}, "notes": ["A learned potential took the relaxation's first steps, and DFT finished it. No distortion of lower symmetry was looked for, except any that an order of spins or orbitals brings, so the crystal may be unstable against one.", "The values with spin–orbit coupling rest on a further run, with no atom moved. All the others leave it out.", "The hull is built from a list of measured and predicted phases of these elements, in the same method. Most of those were relaxed by a learned potential and then loosely by DFT, which in a few left the potential's cell as it was.", "In our tests the cohesive energies of 22 transition metals missed by 0.4 eV per atom on average, and a compound carries its elements' errors in proportion.", "A label such as O1 counts that element's sites, in the structure's order.", "The formation energy is relative to fcc Ag, fcc Ac, rhombohedral Sb and O₂ molecules.", "Our list of phases has no other structure of this formula, so none was compared.", "Actinium has no stable isotope, so this crystal is radioactive.", "r²SCAN puts Cu's and Ag's filled d levels too high, so such a compound's gap is typically 0.8 to 1.5 eV too narrow, and can close."], "structure": {"cell": {"a": 10.304, "b": 5.773, "c": 6.035, "beta": 122.08}, "sites": [["Ag", "2a", 0, 0, 0], ["Ac", "4i", 0.2466, 0, 0.7329], ["Sb", "2d", 0, 0.5, 0.5], ["O", "4i", 0.29, 0, 0.1778], ["O", "8j", 0.0706, 0.2608, 0.3504]], "relaxed_in": "r²SCAN", "before_relaxation": {"source": "a calculated one from the Open Quantum Materials Database", "space_group": "C2/m", "cell": {"a": 10.293, "b": 5.733, "c": 5.978, "beta": 121.19}, "sites": [["Ag", "2a", 0, 0, 0], ["Ac", "4i", 0.2458, 0, 0.7326], ["Sb", "2d", 0, 0.5, 0.5], ["O", "4i", 0.2907, 0, 0.1771], ["O", "8j", 0.0728, 0.2584, 0.3494]]}}, "values": {"formation_energy_eV_per_atom": -2.477, "energy_above_hull_meV_per_atom": 35, "cohesive_energy_eV_per_atom": 5.43, "band_gap_eV": 1.75, "gap_is_direct": false, "least_direct_gap_eV": 1.78, "density_g_per_cm3": 8.51, "volume_Å3_per_atom": 15.21, "magnetic_order": "none", "formation_energy_with_spin_orbit_eV_per_atom": -2.469, "band_gap_with_spin_orbit_eV": 1.74, "least_direct_gap_with_spin_orbit_eV": 1.77, "dimensions_of_bonding": 3, "is_polar": false, "nearest_neighbours_Å": {"Sb–O": 1.99, "Ag–O": 2.37, "Ac–O": 2.48}, "neighbours": {"Ag": "6 O (4 at 2.37 and 2 at 2.58 Å) [AgO₆ octahedron, angles 79 to 101°]", "Ac": "7 O (5 at 2.48 to 2.59 and 2 at 3.00 Å) [2 more O at 3.38 Å]", "Sb": "6 O (4 at 1.99 and 2 at 2.00 Å) [SbO₆ octahedron]", "O1": "1 Sb at 2.00 Å, 3 Ac (1 at 2.48 and 2 at 3.00 Å) and 1 Ag at 2.58 Å", "O2": "1 Sb at 1.99 Å, 1 Ag at 2.37 Å and 2 Ac at 2.54 and 2.59 Å"}, "shortest_distances_of_other_pairs_Å": {"Ac–Sb": 3.56, "Ag–Ac": 3.64}, "lowest_mixture_of_other_formulas": [{"formula": "Ac3SbO7", "space_group": "Cmcm", "share_of_atoms": 0.5, "formation_energy_eV_per_atom": -3.108, "structure_is_by_analogy": true}, {"formula": "AcSbO4", "space_group": "P2_1/c", "share_of_atoms": 0.327, "formation_energy_eV_per_atom": -2.596, "structure_is_by_analogy": true}, {"formula": "Ag3O", "space_group": "P-31m", "share_of_atoms": 0.109, "formation_energy_eV_per_atom": -0.128, "structure_is_from": "the Materials Project"}, {"formula": "AcAg2O4", "space_group": "C2/c", "share_of_atoms": 0.064, "formation_energy_eV_per_atom": -1.485, "structure_is_by_analogy": true}], "energy_above_that_mixture_meV_per_atom": 35}, "notes_on_the_results": {"notes": ["Through its 6 O, Ag shares edges with 6 Ac, and corners with 2 Ac and 6 Sb. Through its 7 O, Ac shares edges with 3 Ag, 4 Ac and 3 Sb, and corners with 1 Ag, 2 Ac and 1 Sb. Through its 6 O, Sb shares edges with 6 Ac, and corners with 6 Ag and 2 Ac.", "No moments survive from a start with parallel spins.", "The band gap is indirect, from the zone-boundary point k = (1, 0, 0) to Γ. The least direct gap lies at Γ. Here k is in the reciprocal axes of the conventional cell."]}, "run_times": {"relaxation_and_ground_state": ["The learned potential PET-MAD, first guess at the structure, which DFT may not use (10 atoms): 11 s on 4 vCPUs (Intel Xeon).", "r²SCAN single point, 3 runs (10 atoms): from 10 s (48 k-points) to 41 s (60 k-points, spin-polarised) on 4 vCPUs (Intel Xeon), summing to 89 s.", "r²SCAN relaxation (10 atoms, 60 k-points, 7 steps): 88 s on 4 vCPUs (Intel Xeon).", "r²SCAN single point with band energies, 2 runs (10 atoms, 4×4×4 k-mesh): 17 s (bands at 20 k-points) and 32 s (bands at 116 k-points) on 4 vCPUs (Intel Xeon).", "r²SCAN+SOC single point with band energies (10 atoms, 48 k-points, bands at 10 k-points): 30 s on 16 vCPUs (Intel Xeon).", "Together these used 24 vCPU-minutes."]}}